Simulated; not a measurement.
{"formula": "BaPt2S3", "space_group": "P4_12_12", "property": "spin–orbit splittings at the band edges", "method": {"name": "r²SCAN with spin–orbit coupling", "program": "dft", "known_error": "In our tests on 11 semiconductors with no atom heavier than tellurium, r²SCAN's split-off energies were typically 5% under the measured ones (in Carrier and Wei, arXiv:cond-mat/0403409), while its gaps are usually too narrow, and its spin splittings have had only one test against measurement (Sakano et al., arXiv:1205.3005)."}, "notes": ["The bands, and so the gap, were made self-consistent with spin–orbit coupling, with no atom moved.", "Coordinates of k are in the reciprocal axes of the conventional cell.", "The remaining notes are on the crystal's structure and ground state.", "The gap in r²SCAN is typically 20 to 30% too narrow, by our tests."], "caution": "Some of these results are doubtful; see the notes after them.", "structure": {"cell": {"a": 6.815, "c": 12.387}, "sites": [["Ba", "4a", 0.1768, 0.1768, 0], ["Pt", "8b", 0.0062, 0.25, 0.3749], ["S", "4a", 0.7444, 0.7444, 0], ["S", "8b", 0.165, 0.256, 0.7461]], "relaxed_in": "r²SCAN", "starting_structure": "a measured one from the Crystallography Open Database"}, "values": {"r²SCAN_gap_without_the_coupling_eV": 1.25, "r²SCAN_gap_with_the_coupling_eV": 1.23, "valence_top_at": "Γ", "conduction_bottom_at": "near k = (0.35, 0.35, 0)", "valence_spin_splitting_meV": 0, "valence_spin_splitting_coefficient_α_eV_Å": 0.06, "conduction_spin_splitting_meV": 10}, "ground_state": {"method": "r²SCAN", "program": "dft", "energy_above_hull_meV_per_atom": 0, "magnetic_order": "none"}, "notes_on_the_results": {"notes": ["r²SCAN's gap with the coupling, 1.23 eV, is well under HSE06's with spin–orbit coupling, 2.06, which can make the spin splittings many times too large.", "Without the coupling, neither edge is a threefold level that lies clear of the other bands, so no split-off energy is given.", "Spins at the valence edge: the band's two branches lie within 1 meV of each other. Near Γ they part by 2αk, with a linear coefficient α of 0.06 eV Å across [0 0 1] and under 0.05 along it. The spins point towards the point or away from it, in a radial pattern. Their component along any one axis makes up at most 46% of their squared length, with each direction of k weighted by its splitting squared. Rashba's pattern makes up 0% of the spins' squared length, with the same weights.", "Spins at the conduction edge: the band's two branches lie 10 meV apart. The edge lies 0.190 Å⁻¹ from M, where time reversal makes them meet, and 138 meV lower than the band there. That is more than the splitting, so the edge has been moved by something else, and no linear coefficient describes it."]}, "run_times": {"this_property": ["r²SCAN+SOC single point with band energies (24 atoms, 16 k-points, with a search for the band edges over many further k-points): 2.2 min on 16 vCPUs (AMD EPYC)."]}}